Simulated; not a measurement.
{"series": "on hydroxylated α-Al₂O₃(0001), with 15.3 bridging OH per nm²: GeL₄ binds at O–H and loses L as HL", "what_changes": "the ligand L", "about": "These values are gathered from the members' own records, and the series may have further members that aren't given here. A pair of members is compared in the methods that have both. The methods disagree on it if two put it in opposite orders, each by more than any stated margin, and it's otherwise too close to tell if one is within that margin. Signs are counted likewise. A percentage is null where the mean size is within the margin. Agreement between methods doesn't show that they're right.", "quantities": [{"quantity": "the barrier from the lowest earlier minimum on the surface to the saddle, in eV", "methods_and_checks": ["Plane-wave PAW DFT on slabs in VASP 6.6.1, with no zero-point terms. A learned potential proposed the structures, r²SCAN+rVV10 converged them, and any other method is a single point on those. This sort of step missed our check against measurements. Against 4 measured apparent activation energies, of silanes with silica's OH and of water with Al–CH₃, with zero-point terms added, r²SCAN+rVV10 was off by 0.27 eV on average (31% of their mean size), and too low in 2. On the same structures the error was 0.26 eV (30%) in HSE06-D3(BJ), 0.28 eV (33%) in rev-vdW-DF2, 0.48 eV (56%) in RPBE. Of 5 differences over 0.3 eV between those cases, r²SCAN+rVV10 had the right sign in 3, and was off by 0.45 eV (55%) on average. One reference was measured in supercritical CO₂, and one is our slope through two measured rates. No barrier of a metal precursor, or on a nitride, was checked. As a rough test of energies, one molecule's ligand exchanges in r²SCAN+rVV10 released this share of a whole cycle's measured heat, which includes the film's condensation: 72% for Al₂O₃. These checks, and any counts of repeated searches, are from calculations in our DFT code, another code. On our DFT code's structures for 81 cases, VASP's barriers and energies differed from that code's by a mean 0.016 eV in r²SCAN+rVV10 (1.4% of their mean size), by 0.009 eV or less in HSE06-D3(BJ) and RPBE (under 1%), and by 0.031 eV in rev-vdW-DF2 (3%). In the 38 quickest of 64 cases that were repeated whole, r²SCAN+rVV10's values differed by a median 0.013 eV (1%). But three of those searches ended with another path or site, and had values up to fourfold, or 1.5 eV, apart. RPBE has no dispersion term, so can put a state that dispersion binds, as it does a large adsorbed molecule, far too high. The methods' agreement is therefore also counted without it."], "members": [{"member": "Br", "note": "Only a part of the step has a saddle."}, {"member": "Cl", "note": "Its own record lists a doubt. Its largest rise ends at a product far above its lowest.", "r²SCAN+rVV10": 0.57, "HSE06-D3(BJ)": 0.58, "rev-vdW-DF2": 0.53, "RPBE": 1.07}, {"member": "F", "note": "Its own record lists a doubt. Its largest rise ends at a product far above its lowest. Its barrier is out of a deeper well, in which a bond has already changed.", "r²SCAN+rVV10": 0.54, "HSE06-D3(BJ)": 0.45, "rev-vdW-DF2": 0.49, "RPBE": 0.33}, {"member": "H", "r²SCAN+rVV10": 2.05, "HSE06-D3(BJ)": 2.08, "rev-vdW-DF2": 2.0, "RPBE": 2.39}, {"member": "Me", "r²SCAN+rVV10": 2.49, "HSE06-D3(BJ)": 2.56, "rev-vdW-DF2": 2.45, "RPBE": 3.21}, {"member": "NMe₂", "r²SCAN+rVV10": 1.83, "HSE06-D3(BJ)": 2.0, "rev-vdW-DF2": 1.77, "RPBE": 2.71}, {"member": "OEt", "r²SCAN+rVV10": 0.35, "HSE06-D3(BJ)": 0.39, "rev-vdW-DF2": 0.28, "RPBE": 0.38}, {"member": "OMe", "note": "A path with no barrier was found."}], "agreement": {"margin": 0.03, "all methods but RPBE": {"on_each_member's_sign": {"agree": 6, "disagree": 0}, "on_each_pair's_order": {"agree": 14, "disagree": 0, "too_close_to_tell": 1}}, "all methods": {"on_each_member's_sign": {"agree": 6, "disagree": 0}, "on_each_pair's_order": {"agree": 12, "disagree": 2, "too_close_to_tell": 1}}, "HSE06-D3(BJ) against r²SCAN+rVV10": {"on_each_member's_sign": {"agree": 6, "disagree": 0}, "on_each_pair's_order": {"agree": 14, "disagree": 0, "too_close_to_tell": 1}, "mean_difference": 0.0383, "mean_absolute_difference_as_percent_of_the_mean_size": 5.2, "mean_absolute_difference_in_changes_between_members_as_percent_of_their_mean_size": 9.0}, "rev-vdW-DF2 against r²SCAN+rVV10": {"on_each_member's_sign": {"agree": 6, "disagree": 0}, "on_each_pair's_order": {"agree": 14, "disagree": 0, "too_close_to_tell": 1}, "mean_difference": -0.0517, "mean_absolute_difference_as_percent_of_the_mean_size": 4.0, "mean_absolute_difference_in_changes_between_members_as_percent_of_their_mean_size": 1.3}, "RPBE against r²SCAN+rVV10": {"on_each_member's_sign": {"agree": 6, "disagree": 0}, "on_each_pair's_order": {"agree": 12, "disagree": 2, "too_close_to_tell": 1}, "mean_difference": 0.377, "mean_absolute_difference_as_percent_of_the_mean_size": 34.2, "mean_absolute_difference_in_changes_between_members_as_percent_of_their_mean_size": 46.6}}}, {"quantity": "the largest rise on the whole way from the reactants to the products, any desorption included, in eV", "methods_and_checks": ["Plane-wave PAW DFT on slabs in VASP 6.6.1, with no zero-point terms. A learned potential proposed the structures, r²SCAN+rVV10 converged them, and any other method is a single point on those. This sort of step missed our check against measurements. Against 4 measured apparent activation energies, of silanes with silica's OH and of water with Al–CH₃, with zero-point terms added, r²SCAN+rVV10 was off by 0.27 eV on average (31% of their mean size), and too low in 2. On the same structures the error was 0.26 eV (30%) in HSE06-D3(BJ), 0.28 eV (33%) in rev-vdW-DF2, 0.48 eV (56%) in RPBE. Of 5 differences over 0.3 eV between those cases, r²SCAN+rVV10 had the right sign in 3, and was off by 0.45 eV (55%) on average. One reference was measured in supercritical CO₂, and one is our slope through two measured rates. No barrier of a metal precursor, or on a nitride, was checked. As a rough test of energies, one molecule's ligand exchanges in r²SCAN+rVV10 released this share of a whole cycle's measured heat, which includes the film's condensation: 72% for Al₂O₃. These checks, and any counts of repeated searches, are from calculations in our DFT code, another code. On our DFT code's structures for 81 cases, VASP's barriers and energies differed from that code's by a mean 0.016 eV in r²SCAN+rVV10 (1.4% of their mean size), by 0.009 eV or less in HSE06-D3(BJ) and RPBE (under 1%), and by 0.031 eV in rev-vdW-DF2 (3%). In the 38 quickest of 64 cases that were repeated whole, r²SCAN+rVV10's values differed by a median 0.013 eV (1%). But three of those searches ended with another path or site, and had values up to fourfold, or 1.5 eV, apart. RPBE has no dispersion term, so can put a state that dispersion binds, as it does a large adsorbed molecule, far too high. The methods' agreement is therefore also counted without it."], "members": [{"member": "Br", "note": "Its own record lists a doubt. Its largest rise ends at a product far above its lowest.", "r²SCAN+rVV10": 0.88, "HSE06-D3(BJ)": 0.87, "rev-vdW-DF2": 0.88, "RPBE": 1.63}, {"member": "Cl", "note": "Its own record lists a doubt. Its largest rise ends at a product far above its lowest.", "r²SCAN+rVV10": 0.6, "HSE06-D3(BJ)": 0.6, "rev-vdW-DF2": 0.61, "RPBE": 1.3}, {"member": "F", "note": "Its own record lists a doubt. Its largest rise ends at a product far above its lowest. Its barrier is out of a deeper well, in which a bond has already changed.", "r²SCAN+rVV10": 1.21, "HSE06-D3(BJ)": 0.99, "rev-vdW-DF2": 1.07, "RPBE": 0.48}, {"member": "H", "r²SCAN+rVV10": 2.05, "HSE06-D3(BJ)": 2.08, "rev-vdW-DF2": 2.0, "RPBE": 2.51}, {"member": "Me", "r²SCAN+rVV10": 2.49, "HSE06-D3(BJ)": 2.56, "rev-vdW-DF2": 2.45, "RPBE": 3.48}, {"member": "NMe₂", "r²SCAN+rVV10": 1.83, "HSE06-D3(BJ)": 2.0, "rev-vdW-DF2": 1.77, "RPBE": 3.28}, {"member": "OEt", "r²SCAN+rVV10": 0.87, "HSE06-D3(BJ)": 0.82, "rev-vdW-DF2": 0.8, "RPBE": 1.39}, {"member": "OMe", "note": "No saddle was found. Its own record lists a doubt. Its path starts with one bond already parted, for which no saddle was located.", "r²SCAN+rVV10": 0.75, "HSE06-D3(BJ)": 0.71, "rev-vdW-DF2": 0.7, "RPBE": 1.07}], "agreement": {"margin": 0.03, "all methods but RPBE": {"on_each_member's_sign": {"agree": 8, "disagree": 0}, "on_each_pair's_order": {"agree": 27, "disagree": 0, "too_close_to_tell": 1}}, "all methods": {"on_each_member's_sign": {"agree": 8, "disagree": 0}, "on_each_pair's_order": {"agree": 21, "disagree": 6, "too_close_to_tell": 1}}, "HSE06-D3(BJ) against r²SCAN+rVV10": {"on_each_member's_sign": {"agree": 8, "disagree": 0}, "on_each_pair's_order": {"agree": 27, "disagree": 0, "too_close_to_tell": 1}, "mean_difference": -0.00625, "mean_absolute_difference_as_percent_of_the_mean_size": 5.5, "mean_absolute_difference_in_changes_between_members_as_percent_of_their_mean_size": 15.5}, "rev-vdW-DF2 against r²SCAN+rVV10": {"on_each_member's_sign": {"agree": 8, "disagree": 0}, "on_each_pair's_order": {"agree": 27, "disagree": 0, "too_close_to_tell": 1}, "mean_difference": -0.05, "mean_absolute_difference_as_percent_of_the_mean_size": 3.9, "mean_absolute_difference_in_changes_between_members_as_percent_of_their_mean_size": 6.4}, "RPBE against r²SCAN+rVV10": {"on_each_member's_sign": {"agree": 8, "disagree": 0}, "on_each_pair's_order": {"agree": 21, "disagree": 6, "too_close_to_tell": 1}, "mean_difference": 0.557, "mean_absolute_difference_as_percent_of_the_mean_size": 55.4, "mean_absolute_difference_in_changes_between_members_as_percent_of_their_mean_size": 85.7}}}, {"quantity": "the saddle's energy from the gas, in eV", "methods_and_checks": ["Plane-wave PAW DFT on slabs in VASP 6.6.1, with no zero-point terms. A learned potential proposed the structures, r²SCAN+rVV10 converged them, and any other method is a single point on those. This sort of step missed our check against measurements. Against 4 measured apparent activation energies, of silanes with silica's OH and of water with Al–CH₃, with zero-point terms added, r²SCAN+rVV10 was off by 0.27 eV on average (31% of their mean size), and too low in 2. On the same structures the error was 0.26 eV (30%) in HSE06-D3(BJ), 0.28 eV (33%) in rev-vdW-DF2, 0.48 eV (56%) in RPBE. Of 5 differences over 0.3 eV between those cases, r²SCAN+rVV10 had the right sign in 3, and was off by 0.45 eV (55%) on average. One reference was measured in supercritical CO₂, and one is our slope through two measured rates. No barrier of a metal precursor, or on a nitride, was checked. As a rough test of energies, one molecule's ligand exchanges in r²SCAN+rVV10 released this share of a whole cycle's measured heat, which includes the film's condensation: 72% for Al₂O₃. These checks, and any counts of repeated searches, are from calculations in our DFT code, another code. On our DFT code's structures for 81 cases, VASP's barriers and energies differed from that code's by a mean 0.016 eV in r²SCAN+rVV10 (1.4% of their mean size), by 0.009 eV or less in HSE06-D3(BJ) and RPBE (under 1%), and by 0.031 eV in rev-vdW-DF2 (3%). In the 38 quickest of 64 cases that were repeated whole, r²SCAN+rVV10's values differed by a median 0.013 eV (1%). But three of those searches ended with another path or site, and had values up to fourfold, or 1.5 eV, apart. RPBE has no dispersion term, so can put a state that dispersion binds, as it does a large adsorbed molecule, far too high. The methods' agreement is therefore also counted without it."], "members": [{"member": "Br", "note": "Only a part of the step has a saddle."}, {"member": "Cl", "note": "Its own record lists a doubt. Its largest rise ends at a product far above its lowest.", "r²SCAN+rVV10": 0.07, "HSE06-D3(BJ)": -0.04, "rev-vdW-DF2": 0.08, "RPBE": 1.3}, {"member": "F", "note": "Its own record lists a doubt. Its largest rise ends at a product far above its lowest. Its barrier is out of a deeper well, in which a bond has already changed.", "r²SCAN+rVV10": -1.14, "HSE06-D3(BJ)": -1.05, "rev-vdW-DF2": -0.93, "RPBE": 0.11}, {"member": "H", "r²SCAN+rVV10": 1.77, "HSE06-D3(BJ)": 1.72, "rev-vdW-DF2": 1.75, "RPBE": 2.51}, {"member": "Me", "r²SCAN+rVV10": 2.03, "HSE06-D3(BJ)": 2.02, "rev-vdW-DF2": 2.05, "RPBE": 3.48}, {"member": "NMe₂", "r²SCAN+rVV10": 0.76, "HSE06-D3(BJ)": 0.86, "rev-vdW-DF2": 0.8, "RPBE": 3.28}, {"member": "OEt", "r²SCAN+rVV10": -0.96, "HSE06-D3(BJ)": -0.9, "rev-vdW-DF2": -0.89, "RPBE": 1.39}, {"member": "OMe", "note": "A path with no barrier was found."}], "agreement": {"margin": 0.03, "all methods but RPBE": {"on_each_member's_sign": {"agree": 5, "disagree": 1}, "on_each_pair's_order": {"agree": 15, "disagree": 0}}, "all methods": {"on_each_member's_sign": {"agree": 3, "disagree": 3}, "on_each_pair's_order": {"agree": 13, "disagree": 2}}, "HSE06-D3(BJ) against r²SCAN+rVV10": {"on_each_member's_sign": {"agree": 5, "disagree": 1}, "on_each_pair's_order": {"agree": 15, "disagree": 0}, "mean_difference": 0.0133, "mean_absolute_difference_as_percent_of_the_mean_size": 6.2, "mean_absolute_difference_in_changes_between_members_as_percent_of_their_mean_size": 6.2}, "rev-vdW-DF2 against r²SCAN+rVV10": {"on_each_member's_sign": {"agree": 6, "disagree": 0}, "on_each_pair's_order": {"agree": 15, "disagree": 0}, "mean_difference": 0.055, "mean_absolute_difference_as_percent_of_the_mean_size": 5.5, "mean_absolute_difference_in_changes_between_members_as_percent_of_their_mean_size": 5.5}, "RPBE against r²SCAN+rVV10": {"on_each_member's_sign": {"agree": 4, "disagree": 2}, "on_each_pair's_order": {"agree": 13, "disagree": 2}, "mean_difference": 1.59, "mean_absolute_difference_as_percent_of_the_mean_size": 141.8, "mean_absolute_difference_in_changes_between_members_as_percent_of_their_mean_size": 50.4}}}, {"quantity": "the adsorption energy, in eV", "methods_and_checks": ["Plane-wave PAW DFT on slabs in VASP 6.6.1, with no zero-point terms. A learned potential proposed the structures, r²SCAN+rVV10 converged them, and any other method is a single point on those. This sort of step missed our check against measurements. Against 4 measured apparent activation energies, of silanes with silica's OH and of water with Al–CH₃, with zero-point terms added, r²SCAN+rVV10 was off by 0.27 eV on average (31% of their mean size), and too low in 2. On the same structures the error was 0.26 eV (30%) in HSE06-D3(BJ), 0.28 eV (33%) in rev-vdW-DF2, 0.48 eV (56%) in RPBE. Of 5 differences over 0.3 eV between those cases, r²SCAN+rVV10 had the right sign in 3, and was off by 0.45 eV (55%) on average. One reference was measured in supercritical CO₂, and one is our slope through two measured rates. No barrier of a metal precursor, or on a nitride, was checked. As a rough test of energies, one molecule's ligand exchanges in r²SCAN+rVV10 released this share of a whole cycle's measured heat, which includes the film's condensation: 72% for Al₂O₃. These checks, and any counts of repeated searches, are from calculations in our DFT code, another code. On our DFT code's structures for 81 cases, VASP's barriers and energies differed from that code's by a mean 0.016 eV in r²SCAN+rVV10 (1.4% of their mean size), by 0.009 eV or less in HSE06-D3(BJ) and RPBE (under 1%), and by 0.031 eV in rev-vdW-DF2 (3%). In the 38 quickest of 64 cases that were repeated whole, r²SCAN+rVV10's values differed by a median 0.013 eV (1%). But three of those searches ended with another path or site, and had values up to fourfold, or 1.5 eV, apart. RPBE has no dispersion term, so can put a state that dispersion binds, as it does a large adsorbed molecule, far too high. The methods' agreement is therefore also counted without it."], "members": [{"member": "Br", "note": "Its own record lists a doubt. Its largest rise ends at a product far above its lowest.", "r²SCAN+rVV10": -0.55, "HSE06-D3(BJ)": -0.75, "rev-vdW-DF2": -0.52, "RPBE": 0.22}, {"member": "Cl", "note": "Its own record lists a doubt. Its largest rise ends at a product far above its lowest.", "r²SCAN+rVV10": -0.5, "HSE06-D3(BJ)": -0.62, "rev-vdW-DF2": -0.45, "RPBE": 0.24}, {"member": "F", "note": "Its own record lists a doubt. Its largest rise ends at a product far above its lowest. Its barrier is out of a deeper well, in which a bond has already changed.", "r²SCAN+rVV10": -1.54, "HSE06-D3(BJ)": -1.39, "rev-vdW-DF2": -1.3, "RPBE": -0.22}, {"member": "H", "r²SCAN+rVV10": -0.28, "HSE06-D3(BJ)": -0.35, "rev-vdW-DF2": -0.25, "RPBE": 0.13}, {"member": "Me", "r²SCAN+rVV10": -0.46, "HSE06-D3(BJ)": -0.55, "rev-vdW-DF2": -0.4, "RPBE": 0.27}, {"member": "NMe₂", "r²SCAN+rVV10": -1.07, "HSE06-D3(BJ)": -1.15, "rev-vdW-DF2": -0.97, "RPBE": 0.57}, {"member": "OEt", "r²SCAN+rVV10": -1.31, "HSE06-D3(BJ)": -1.29, "rev-vdW-DF2": -1.17, "RPBE": 1.01}], "agreement": {"margin": 0.03, "all methods but RPBE": {"on_each_member's_sign": {"agree": 7, "disagree": 0}, "on_each_pair's_order": {"agree": 21, "disagree": 0}}, "all methods": {"on_each_member's_sign": {"agree": 1, "disagree": 6}, "on_each_pair's_order": {"agree": 7, "disagree": 12, "too_close_to_tell": 2}}, "HSE06-D3(BJ) against r²SCAN+rVV10": {"on_each_member's_sign": {"agree": 7, "disagree": 0}, "on_each_pair's_order": {"agree": 21, "disagree": 0}, "mean_difference": -0.0557, "mean_absolute_difference_as_percent_of_the_mean_size": 12.8, "mean_absolute_difference_in_changes_between_members_as_percent_of_their_mean_size": 22.3}, "rev-vdW-DF2 against r²SCAN+rVV10": {"on_each_member's_sign": {"agree": 7, "disagree": 0}, "on_each_pair's_order": {"agree": 21, "disagree": 0}, "mean_difference": 0.0929, "mean_absolute_difference_as_percent_of_the_mean_size": 11.4, "mean_absolute_difference_in_changes_between_members_as_percent_of_their_mean_size": 14.9}, "RPBE against r²SCAN+rVV10": {"on_each_member's_sign": {"agree": 1, "disagree": 6}, "on_each_pair's_order": {"agree": 7, "disagree": 12, "too_close_to_tell": 2}, "mean_difference": 1.13, "mean_absolute_difference_as_percent_of_the_mean_size": 138.9, "mean_absolute_difference_in_changes_between_members_as_percent_of_their_mean_size": 134.4}}}, {"quantity": "the reaction energy, in eV", "methods_and_checks": ["Plane-wave PAW DFT on slabs in VASP 6.6.1, with no zero-point terms. A learned potential proposed the structures, r²SCAN+rVV10 converged them, and any other method is a single point on those. This sort of step missed our check against measurements. Against 4 measured apparent activation energies, of silanes with silica's OH and of water with Al–CH₃, with zero-point terms added, r²SCAN+rVV10 was off by 0.27 eV on average (31% of their mean size), and too low in 2. On the same structures the error was 0.26 eV (30%) in HSE06-D3(BJ), 0.28 eV (33%) in rev-vdW-DF2, 0.48 eV (56%) in RPBE. Of 5 differences over 0.3 eV between those cases, r²SCAN+rVV10 had the right sign in 3, and was off by 0.45 eV (55%) on average. One reference was measured in supercritical CO₂, and one is our slope through two measured rates. No barrier of a metal precursor, or on a nitride, was checked. As a rough test of energies, one molecule's ligand exchanges in r²SCAN+rVV10 released this share of a whole cycle's measured heat, which includes the film's condensation: 72% for Al₂O₃. These checks, and any counts of repeated searches, are from calculations in our DFT code, another code. On our DFT code's structures for 81 cases, VASP's barriers and energies differed from that code's by a mean 0.016 eV in r²SCAN+rVV10 (1.4% of their mean size), by 0.009 eV or less in HSE06-D3(BJ) and RPBE (under 1%), and by 0.031 eV in rev-vdW-DF2 (3%). In the 38 quickest of 64 cases that were repeated whole, r²SCAN+rVV10's values differed by a median 0.013 eV (1%). But three of those searches ended with another path or site, and had values up to fourfold, or 1.5 eV, apart. RPBE has no dispersion term, so can put a state that dispersion binds, as it does a large adsorbed molecule, far too high. The methods' agreement is therefore also counted without it."], "members": [{"member": "Br", "note": "Its own record lists a doubt. Its largest rise ends at a product far above its lowest.", "r²SCAN+rVV10": -0.2, "HSE06-D3(BJ)": -0.39, "rev-vdW-DF2": -0.16, "RPBE": 1.02}, {"member": "Cl", "note": "Its own record lists a doubt. Its largest rise ends at a product far above its lowest.", "r²SCAN+rVV10": -0.41, "HSE06-D3(BJ)": -0.53, "rev-vdW-DF2": -0.35, "RPBE": 0.74}, {"member": "F", "note": "Its own record lists a doubt. Its largest rise ends at a product far above its lowest. Its barrier is out of a deeper well, in which a bond has already changed.", "r²SCAN+rVV10": -1.07, "HSE06-D3(BJ)": -0.99, "rev-vdW-DF2": -0.88, "RPBE": 0.06}, {"member": "H", "r²SCAN+rVV10": -0.18, "HSE06-D3(BJ)": -0.19, "rev-vdW-DF2": -0.17, "RPBE": 0.37}, {"member": "Me", "r²SCAN+rVV10": -0.72, "HSE06-D3(BJ)": -0.77, "rev-vdW-DF2": -0.62, "RPBE": 0.33}, {"member": "NMe₂", "r²SCAN+rVV10": -0.77, "HSE06-D3(BJ)": -0.85, "rev-vdW-DF2": -0.66, "RPBE": 0.8}, {"member": "OEt", "r²SCAN+rVV10": -1.02, "HSE06-D3(BJ)": -1.17, "rev-vdW-DF2": -0.92, "RPBE": 0.27}, {"member": "OMe", "note": "Its own record lists a doubt.", "r²SCAN+rVV10": -0.85, "HSE06-D3(BJ)": -0.98, "rev-vdW-DF2": -0.77, "RPBE": 0.26}], "agreement": {"margin": 0.03, "all methods but RPBE": {"on_each_member's_sign": {"agree": 8, "disagree": 0}, "on_each_pair's_order": {"agree": 25, "disagree": 1, "too_close_to_tell": 2}}, "all methods": {"on_each_member's_sign": {"agree": 0, "disagree": 8}, "on_each_pair's_order": {"agree": 20, "disagree": 6, "too_close_to_tell": 2}}, "HSE06-D3(BJ) against r²SCAN+rVV10": {"on_each_member's_sign": {"agree": 8, "disagree": 0}, "on_each_pair's_order": {"agree": 25, "disagree": 1, "too_close_to_tell": 2}, "mean_difference": -0.0812, "mean_absolute_difference_as_percent_of_the_mean_size": 15.5, "mean_absolute_difference_in_changes_between_members_as_percent_of_their_mean_size": 24.5}, "rev-vdW-DF2 against r²SCAN+rVV10": {"on_each_member's_sign": {"agree": 8, "disagree": 0}, "on_each_pair's_order": {"agree": 26, "disagree": 1, "too_close_to_tell": 1}, "mean_difference": 0.0862, "mean_absolute_difference_as_percent_of_the_mean_size": 13.2, "mean_absolute_difference_in_changes_between_members_as_percent_of_their_mean_size": 15.0}, "RPBE against r²SCAN+rVV10": {"on_each_member's_sign": {"agree": 0, "disagree": 8}, "on_each_pair's_order": {"agree": 22, "disagree": 4, "too_close_to_tell": 2}, "mean_difference": 1.13, "mean_absolute_difference_as_percent_of_the_mean_size": 173.8, "mean_absolute_difference_in_changes_between_members_as_percent_of_their_mean_size": 74.3}}}]}